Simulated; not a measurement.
{"film": "Mo", "face": "Mo(111)", "precursor": "MoCl4", "co_reactants": ["H2O"], "about": "A calculated cycle of thermal atomic layer deposition (ALD), in growth on one face of the film itself, so it says nothing of nucleation on another material. Its values are calculated, and use a measurement only where they say so. The precursor and the process may never have been tried, and volatility wasn't calculated. * marks an adsorbed species, (g) a gas and (s) a solid. Formulas show which atoms are joined, and no multiple bonds.", "caveat": "In rev-vdW-DF2's tests of this slab with Cl, CO and an adatom, a finer k-mesh than the energies' moved an energy of adsorption by up to 0.03 eV (1.5%), a wider cell (where the site was the same) by 0.010 eV (0.6%), and more held layers by 0.06 eV (3.7%), where the percentages are of those energies' mean size.", "series": ["Thermal ALD on Mo(111) with H2O, in which the metal's precursor changes", "Thermal ALD on Mo(111) from MoCl4, in which the co-reactant changes", "Thermal ALD from MoCl4 and H2O, in which the film or its face changes"], "conditions": "MoCl4 at 10 Pa for 2 s, then H2O at 100 Pa for 10 s, each followed by 5 s in vacuum. Single MoCl4 units are in equilibrium with larger molecules, which are taken to land as such units with no barrier.", "method": {"slab": "The slab was cut from the crystal at rev-vdW-DF2's lattice (a = 3.149 Å), and is 9.7 Å thick, with its lowest 50% of atoms held. In rev-vdW-DF2 its surface energy is 8% above that of the lowest face that was tried, (110).", "dft": "Plane-wave PAW DFT in our DFT code. Each adsorbed fragment and each step was calculated alone on a slab about 11 to 14 Å wide. Learned potentials proposed poses and paths, and rev-vdW-DF2 gave the structures and the adsorbates' harmonic vibrations. r²SCAN+rVV10, optB88-vdW and RPBE are single points on those. optB88-vdW is close kin to rev-vdW-DF2, so their agreement shows little. RPBE has no dispersion, and can leave a molecule unbound on those structures, which acts as a false barrier to its landing, so its kinetics means little for bulky precursors.", "network": "The steps were listed by rule: the loss of each ligand, the scissions of small fragments, chosen transfers of H and of ligands, and the ways to volatile products. A step outside that list may be faster. A metal complex or silane that any of our cycles doses is taken only in the pose in which it lands, even where a step makes it on the face. Some have a form that is lower by 0.2 to about 2 eV, so such a step can be far too slow.", "rates": "Harmonic transition-state theory, on the adsorbates' own modes less a saddle's lowest, with those under 50 cm⁻¹ raised to that, and ideal gases with their full entropy. There's no tunnelling, and equivalent paths count once. Diffusion and a molecule's landing in its adsorbed state are assumed to have no barrier. An atom joins or leaves a solid, with no barrier, as a bare adatom. On a flat face a lone one usually lies well above the solid, so the last ligand may leave more easily at a real step or island. A metal atom can also do so with one of the face's O, as at a kink, and in a further run with one halogen. Either can give etching, which may or may not be real. Where DFT's layers of a compound film's own elements, or of Al or Zn, gather into islands, atoms also pass straight between those and the solids, which can speed etching as well as growth, though a step's values are a lone adatom's. Other atoms first have to leave theirs.", "simulation": "Our own mean-field rate equations, with 15 sites a nm² and nothing fitted to measurements, ran from the clean face for up to 100 cycles. Residues can go on building up for thousands, so even a growth that isn't marked as still changing may later fall, or stop. By-products never return, one with a metal, Si or B but no C or H leaves no faster than its vapour pressure in that functional allows (where it isn't also a reactant, and the calculated solids and 100 Pa of O2 can make it up; RPBE's is often many powers of ten above the others', and can give false etching), and the face keeps its structure. In a cycle, residues stay on top and block the face, and a solid that their chemical potentials favour is only noted. The precursor was also run by itself, on the steps that all its cycles on this face share, and once more with its metal's carbides, nitrides, oxides and phosphides free to grow and one atomic layer of the film within reach. Any carbon of its own can also become graphite, with no barrier, in a third such run, and in no other. In those three its own O, and its N except on a nitride, are crowded as its other fragments are. No other solid has a surface of its own, so the model can miss the growth of an oxide that ends a real window. The cycles ended sooner only where they repeated exactly, or were very slow to integrate. Any others are marked as still changing if their deposit varied by over 5% plus 0.005 atoms a nm² in the last 30, unless they swing. A swing's mean can depend on the time steps. Bare foreign adatoms that are under 1e-20 a site name no solid, unless the face also holds islands of them, or bare carbon chains.", "crowding": "A fragment's binding weakens as in DFT's layers of it, or of one with the same two or more atoms other than H, and steeply beyond the densest, which a small cell can make too sharp for a large ligand. Any other, and NH3, is raised by the layer's spreading pressure times its van der Waals footprint, and if it's volatile by at most its binding. Any attraction in DFT's layers is left out, unless single atoms gather into islands. A gas with a calculated vapour pressure counts as volatile above 1e-4 Pa, a sharp switch that can itself start or stop the growth. Only this cycle's own layers lend their curves, so another cycle on this face may crowd the same fragment differently. A molecule that may lie on top of the layer takes almost no room, so one that evaporates slowly can pile up past a layer. A metal complex's saddle is raised as its reactants are, and any other by the mean of its two sides. There are no hydrogen bonds between unlike species, so NH3 and H2O are hindered too much. In 5678 of our rev-vdW-DF2 calculations of a fragment or a saddle in a layer of another, made after this rule was chosen, the mean rise was 0.52 eV, and 0.80 eV by this rule, whose mean error was 0.50 eV (77% of the rises' mean size). 40% of those layers were of O, CO, Cl or F, and 75% on pure metals. A full layer can jam, since a step's products need their whole size in it, which can give a false lack of growth. Growth can be very sensitive to those sizes: making one residue 7% smaller cut one cycle's a hundredfold, and giving fragments that differ only in H their own sizes, in place of one, moved some onsets by over 200 K, in several functionals alike. The model also assumes that H crowds only H, that bare metal atoms crowd only each other, that a co-reactant's own O, N, halogen, Si, B, Al or Zn species crowd only each other (but for O beside a halide or oxide precursor), and that all the rest crowd each other. In DFT's layers those groups do crowd each other. The assumption stands in for a real layer's defects and for reactions on top of it, so the groups' amounts can add up to more than a real face holds. One further run has a single group."}, "checks_against_measurements": ["This model missed our pass mark against published processes (70% of each outcome right, and temperatures within 50 K, better than guessing their median and 75% in order). So did an earlier version, whose cases guided its changes. It ran at its own doses, on flat faces, and is fitted to no case, but wasn't built blind to any. Growth counted, self-limited or not, at any temperature that the paper tried, unless one foreign solid stayed favoured. The figures are rev-vdW-DF2's. Its new cases are too few for a pass. Of 6 processes that grew the metal, it grew it in 3, but all of those are just old cases with one more dose. In 6 that grew an oxide or a nitride, it grew no metal, but nothing else either. For 7 precursors, its temperatures of decomposition were a mean 219 K from the published ones (42% of the absolute temperature; +162 K with its sign), or 120 K (23%; +40 K) if their carbon can become graphite, against 85 K for guessing their median. Many of the published ones are only upper bounds, and one is disputed. On the old cases, which are no test of the changes, it grew the metal in 19 of the 24 that did (RPBE in 4, and rev-vdW-DF2 in 2 if every adsorbate crowds every other), and wrongly in 3 of the 11 that didn't. It was off by 78 K (16%; +58 K) in 18 lowest reported temperatures of growth, against 47 K for guessing, and by 267 K (50%; +255 K) in 8 of decomposition, or 126 K (24%; +37 K) with graphite, against 86 K. Temperatures outside 50 to 650 °C count as those ends, and without graphite 9 of the 15 precursors didn't decompose below 650 °C. Most of the processes that grew the metal burn the ligands of Ru, Rh or Ir, and none confirms the model's growth from a chloride, or of a silicide or an aluminide.", "The model also missed our pass mark on published processes for Co, Cu, Ni, Pt, W and four nitrides, with no silicide or aluminide among them. They were listed beforehand, but the model was then changed after runs on closely related cycles, and a few weren't calculated. In rev-vdW-DF2 it grew the metal in 13 of 15 that did (7 if every adsorbate crowds every other, and 4 in RPBE), though two of those were only a Cu precursor's own decomposition. The count stayed at 13 until more of nitrogen's steps were added, which made it 14, but that came after these results had been seen, so the gain is no test. It grew the metal in just 2 of 12 more that had been set aside as poorer tests. It grew a conducting nitride in 2 of 10 that did, and only from 450 °C. Of 28 that gave an oxide, another nitride or nothing, it wrongly grew the conductor in 11 (4 with that crowding), and nothing in 14. With O₂ or O₃ as the only co-reactant, all 12 processes of Co, Cu, Ni and W really gave oxides, but it gave the metal in 7. It was off by a mean 122 K (23% of the absolute temperature; +89 K with its sign) in 11 lowest reported temperatures of growth, most of all on the nitrides, against 79 K for guessing their median. In 11 temperatures of decomposition, many only bounds and none on Cu or Ni, it was off by 264 K (51%; +264 K), or 135 K (26%; +84 K) with graphite, against 66 K. Those figures count as 650 °C the 2 that didn't grow below that, and the 7 that didn't decompose (1 with graphite).", "Against the tabulated enthalpies of 26 whole reactions of 12 precursors (halides, carbonyls and RuO₄), for each molecule of precursor, the mean absolute error was 1.57 eV (47% of the mean size) in rev-vdW-DF2, 1.59 (47%) in r²SCAN+rVV10, 1.94 (57%) in optB88-vdW and 1.76 (52%) in RPBE. Every one was too far uphill in every method, so the methods' spread doesn't show this error. VASP repeated three of them in all but RPBE, and was a further 0.05 to 0.36 eV uphill (2% to 13% of the error). In rev-vdW-DF2, 93 differences between them of over 0.3 eV (5.1 on average) were 15% off, and 95% had the right sign. So rev-vdW-DF2 missed our pass mark (0.5 eV and 15%). For 3 that burn two precursors' ligands, the mean absolute error was 5.53 eV (8.9% of the mean size) in rev-vdW-DF2, 4.46 (7.1%) in r²SCAN+rVV10, 5.67 (9.1%) in optB88-vdW and 4.88 (7.8%) in RPBE. So rev-vdW-DF2 missed our pass mark (the same).", "Against 15 barriers of small molecules on Ru, Rh, Ir and NiAl, derived from measurements (three are those of functionals that match molecular beams, one of them RPBE), the mean absolute error was 0.41 eV (46% of the mean size) in rev-vdW-DF2, 0.50 (55%) in r²SCAN+rVV10, 0.35 (39%) in optB88-vdW and 0.16 (18%) in RPBE. On average rev-vdW-DF2 put the 7 from the gas 0.56 eV (77%) too low, the 5 splittings on the surface 0.29 eV (31%) too low and the 3 recombinations 0.28 eV (22%) too high. In rev-vdW-DF2, 29 differences between them of over 0.2 eV (0.87 on average) were 58% off, and 86% had the right sign. So rev-vdW-DF2 missed our pass mark (0.2 eV and 25%, with differences under 50% off and 85% right in sign). RPBE met it. Trends between faces are barely tested. No measured case had a halogen, a precursor or a large ligand, or was on Mo or a silicide.", "Against 9 binding energies of H, O and small molecules on Ru, Rh and Ir, derived from measurements, the mean absolute error was 0.33 eV (29% of the mean size) in rev-vdW-DF2, 0.49 (43%) in r²SCAN+rVV10, 0.33 (29%) in optB88-vdW and 0.29 (25%) in RPBE. In rev-vdW-DF2, all of them were too strong. RPBE's error is mostly that of NH₃ and two alkanes, which it binds too weakly or not at all. In rev-vdW-DF2, 7 differences between them of over 0.2 eV (0.61 on average) were 25% off, and 100% had the right sign. So rev-vdW-DF2 missed our pass mark (0.2 eV and 25%, with differences under 50% off and 85% right in sign). Trends between faces are barely tested. No measured case had a halogen, a precursor or a large ligand, or was on Mo or a compound."], "this_network": {"fragments": 22, "steps": {"with a saddle": 19, "with no saddle on their lowest proposed path": 2, "with an estimated top": 3, "dropped, since a fragment of theirs falls apart by itself": 6}, "layers": 4}, "how_steps_are_given": "Each functional's list is the reaction energy and the barrier (electronic, in eV), and log10 of the rate constant per second at 200, 300 and 400 °C. All are for the bare face, and count from reactants that lie apart, so crowding changes them. A rate is the constant times each reactant's coverage, and a landing's is for one site at its dose's pressure. The bonds and the prefactor are rev-vdW-DF2's, and the prefactor goes with the electronic barrier at 300 °C. The lists of fastest steps rank only scissions, chosen transfers and desorption, and not additions or most other reverse steps, which may be faster.", "cycle": {"simulation": "rev-vdW-DF2's at 400 °C", "outcome": "no growth of Mo, with solid MoO2 favoured", "route": "A closed route for one unit of film, which doesn't run at any useful rate. It's pieced together from the commonest steps in any of that simulation's cycles, with a preference for taking up a co-reactant and for ordinary by-products.", "net": {"reaction": "MoCl4(g) + 2 H2O(g) → Mo(s) + O2(g) + 4 HCl(g)", "electronic energy, and free energy at 200, 300 and 400 °C with each gas at 1 bar, in eV": {"rev-vdW-DF2": [5.32, 3.87, 3.65, 3.42], "r²SCAN+rVV10": [5.8, 4.36, 4.13, 3.9], "optB88-vdW": [5.57, 4.12, 3.9, 3.67], "RPBE": [5.41, 3.97, 3.74, 3.51]}, "agreement": "The functionals agree on the sign at 300 °C, where they differ by up to 0.48 eV, or 12% of its mean size.", "by_other_methods": {"about": "Enthalpy at 298 K, partly from measurement. The gases and the solid's free atoms are in each method, in Gaussians, with rev-vdW-DF2's vibrations. The atoms condense by their elements' measured enthalpies of sublimation (CRC Handbook, 2000), and a compound forms from its elements in rev-vdW-DF2. It has no spin–orbit coupling, whose lowering of a heavy atom would put deposition further downhill. No rate or simulation uses it. Against the tabulated enthalpies of 12 reductions of gaseous halides and oxides by H₂, the mean absolute error was 0.46 eV (20% of the mean size) in ωB97M-V, 0.55 (23%) in ωB97M(2) and 0.35 (15%) in CCSD(T). So ωB97M-V missed our pass mark (0.5 eV and 15%). On the 26 reactions by which the slabs' methods were checked, the mean absolute error was 0.72 eV (21% of the mean size) in ωB97M-V, 0.85 (25%) in ωB97M(2) and 0.32 (9.4%) in CCSD(T). On the 3 that burn ligands, the mean absolute error was 1.68 eV (2.7% of the mean size) in ωB97M-V, 1.68 (2.7%) in ωB97M(2) and 0.32 (2.1%) in CCSD(T) (on the 1 that gave a value). No scored case had Rh or Ir.", "enthalpy_at_25_°C_eV": {"CCSD(T)": 4.4, "ωB97M-V": 4.37, "ωB97M(2)": 4.56}}}, "doses": [{"dose": "MoCl4", "sum": "1/3 Mo(s) + MoCl4(g) → 4/3 MoCl3*", "steps": [{"step": "MoCl4(g) → MoCl4*", "rev-vdW-DF2": [-5.66, 0.0, 3.7, 3.7, 3.6], "r²SCAN+rVV10": [-5.83, 0.0, 3.7, 3.7, 3.6], "optB88-vdW": [-5.66, 0.0, 3.7, 3.7, 3.6], "RPBE": [-3.8, 0.0, 3.7, 3.7, 3.6]}, {"step": "MoCl4* → MoCl3* + Cl*", "note": "In DFT further bonds parted beyond its top.", "rev-vdW-DF2": [-2.11, 0.07, 11.5, 11.7, 11.7], "r²SCAN+rVV10": [-2.27, 0.06, 11.6, 11.7, 11.8], "optB88-vdW": [-2.0, 0.1, 11.2, 11.4, 11.5], "RPBE": [-2.28, 0.11, 11.1, 11.3, 11.4], "bonds_at_the_saddle": "Mo–Cl 2.63 Å", "log10_prefactor": 12.3}, {"step": "Mo(s) → Mo*", "times": "1/3", "reaction_energy_eV": {"rev-vdW-DF2": 0.21, "r²SCAN+rVV10": 0.24, "optB88-vdW": 0.19, "RPBE": 0.17}}, {"step": "Mo* + Cl* → MoCl*", "times": "1/3", "rev-vdW-DF2": [-0.15, 0.24, 9.7, 10.1, 10.4], "r²SCAN+rVV10": [-0.15, 0.26, 9.4, 9.9, 10.3], "optB88-vdW": [-0.14, 0.25, 9.5, 10.0, 10.3], "RPBE": [-0.24, 0.27, 9.3, 9.8, 10.2], "bonds_at_the_saddle": "Mo–Cl 3.20 Å", "log10_prefactor": 12.2}, {"step": "MoCl* + Cl* → MoCl2*", "times": "1/3", "rev-vdW-DF2": [0.03, 0.26, 9.4, 9.9, 10.3], "r²SCAN+rVV10": [0.07, 0.3, 9.0, 9.5, 9.9], "optB88-vdW": [0.03, 0.27, 9.3, 9.8, 10.2], "RPBE": [-0.03, 0.3, 9.0, 9.5, 9.9], "bonds_at_the_saddle": "Mo–Cl 3.09 Å", "log10_prefactor": 12.2}, {"step": "MoCl2* + Cl* → MoCl3*", "times": "1/3", "rev-vdW-DF2": [0.18, 0.43, 7.7, 8.5, 9.1], "r²SCAN+rVV10": [0.24, 0.51, 6.8, 7.8, 8.4], "optB88-vdW": [0.18, 0.4, 8.1, 8.8, 9.3], "RPBE": [0.14, 0.32, 8.9, 9.5, 9.9], "bonds_at_the_saddle": "Mo–Cl 3.53 Å", "log10_prefactor": 12.3}]}, {"dose": "H2O", "sum": "4/3 MoCl3* + 2 H2O(g) → 4/3 Mo(s) + O2(g) + 4 HCl(g)", "steps": [{"step": "MoCl3* → MoCl2* + Cl*", "times": "4/3", "rev-vdW-DF2": [-0.18, 0.25, 10.2, 10.7, 11.0], "r²SCAN+rVV10": [-0.24, 0.28, 9.9, 10.4, 10.7], "optB88-vdW": [-0.18, 0.21, 10.5, 10.9, 11.2], "RPBE": [-0.14, 0.18, 10.9, 11.3, 11.5], "bonds_at_the_saddle": "Mo–Cl 3.53 Å", "log10_prefactor": 12.8}, {"step": "MoCl2* → MoCl* + Cl*", "times": "4/3", "rev-vdW-DF2": [-0.03, 0.23, 10.2, 10.7, 11.0], "r²SCAN+rVV10": [-0.07, 0.24, 10.1, 10.6, 10.9], "optB88-vdW": [-0.03, 0.24, 10.2, 10.6, 10.9], "RPBE": [0.03, 0.34, 9.1, 9.7, 10.2], "bonds_at_the_saddle": "Mo–Cl 3.09 Å", "log10_prefactor": 12.7}, {"step": "H2O(g) → H2O*", "times": "2", "rev-vdW-DF2": [-0.77, 0.0, 5.3, 5.2, 5.2], "r²SCAN+rVV10": [-0.89, 0.0, 5.3, 5.2, 5.2], "optB88-vdW": [-0.77, 0.0, 5.3, 5.2, 5.2], "RPBE": [-0.41, 0.0, 5.3, 5.2, 5.2]}, {"step": "MoCl* → Mo* + Cl*", "times": "4/3", "rev-vdW-DF2": [0.15, 0.39, 8.5, 9.2, 9.7], "r²SCAN+rVV10": [0.15, 0.41, 8.2, 9.0, 9.5], "optB88-vdW": [0.14, 0.39, 8.5, 9.2, 9.7], "RPBE": [0.24, 0.52, 7.1, 8.1, 8.7], "bonds_at_the_saddle": "Mo–Cl 3.20 Å", "log10_prefactor": 12.6}, {"step": "Mo* → Mo(s)", "times": "4/3", "reaction_energy_eV": {"rev-vdW-DF2": -0.21, "r²SCAN+rVV10": -0.24, "optB88-vdW": -0.19, "RPBE": -0.17}}, {"step": "H2O* + O* → 2 OH*", "times": "2", "rev-vdW-DF2": [-0.44, 0.0, 13.0, 13.1, 13.1], "r²SCAN+rVV10": [-0.56, 0.0, 13.0, 13.1, 13.1], "optB88-vdW": [-0.51, 0.0, 13.0, 13.1, 13.1], "RPBE": [-0.54, 0.0, 13.0, 13.1, 13.1], "bonds_at_the_saddle": "O–H 1.13 Å, H–O 1.32 Å", "log10_prefactor": 13.1}, {"step": "OH* → H* + O*", "times": "4", "rev-vdW-DF2": [-0.62, 0.87, 5.6, 7.0, 7.9], "r²SCAN+rVV10": [-0.64, 0.98, 4.5, 6.0, 7.1], "optB88-vdW": [-0.6, 0.94, 4.9, 6.4, 7.4], "RPBE": [-0.4, 1.01, 4.2, 5.7, 6.9], "bonds_at_the_saddle": "O–H 1.35 Å", "log10_prefactor": 14.6}, {"step": "Cl* + H* → HCl(g)", "times": "4", "note": "No minimum was found for HCl*, whose pieces stand for it.", "rev-vdW-DF2": [2.69, 2.69, -13.6, -8.6, -5.2], "r²SCAN+rVV10": [3.01, 3.01, -17.0, -11.4, -7.6], "optB88-vdW": [2.73, 2.73, -14.0, -9.0, -5.5], "RPBE": [2.17, 2.17, -8.0, -4.0, -1.3], "log10_prefactor": 15.0}, {"step": "2 O* → O2(g)", "note": "No minimum was found for O2*, whose pieces stand for it.", "rev-vdW-DF2": [7.51, 7.51, -62.7, -48.8, -39.1], "r²SCAN+rVV10": [7.72, 7.72, -64.9, -50.7, -40.7], "optB88-vdW": [7.55, 7.55, -63.1, -49.2, -39.4], "RPBE": [6.36, 6.36, -50.4, -38.7, -30.5], "log10_prefactor": 17.2}]}]}, "competing_reactions": {"fastest_steps_of_each_reactant_and_ligand": {"MoCl4*": [{"step": "MoCl4* → MoCl2* + 2 Cl*, with no saddle by assumption", "note": "Many starts of MoCl4* fell apart as they relaxed on the learned potential PET-MAD, so the simulation lets it split and rejoin with no saddle, beside any path that has one. DFT didn't test that.", "reaction_energy_eV": {"rev-vdW-DF2": -2.3, "r²SCAN+rVV10": -2.51, "optB88-vdW": -2.18, "RPBE": -2.43}}, {"step": "MoCl4* → MoCl3* + Cl*", "values": "as above"}, {"step": "MoCl4* → MoCl4(g)", "rev-vdW-DF2": [5.66, 5.66, -41.3, -31.0, -23.8], "r²SCAN+rVV10": [5.83, 5.83, -43.1, -32.5, -25.1], "optB88-vdW": [5.66, 5.66, -41.3, -31.0, -23.8], "RPBE": [3.8, 3.8, -21.5, -14.7, -9.9], "log10_prefactor": 18.7}], "H2O*": [{"step": "H2O* + O* → 2 OH*", "values": "as above"}, {"step": "H2O* → OH* + H*", "rev-vdW-DF2": [-1.06, 0.47, 9.2, 9.8, 10.2], "r²SCAN+rVV10": [-1.2, 0.54, 8.5, 9.2, 9.7], "optB88-vdW": [-1.12, 0.47, 9.2, 9.8, 10.2], "RPBE": [-0.94, 0.56, 8.2, 8.9, 9.5], "bonds_at_the_saddle": "O–H 1.32 Å", "log10_prefactor": 13.9}, {"step": "H2O* → H2O(g)", "rev-vdW-DF2": [0.77, 0.77, 7.4, 8.6, 9.5], "r²SCAN+rVV10": [0.89, 0.89, 6.1, 7.6, 8.6], "optB88-vdW": [0.77, 0.77, 7.4, 8.7, 9.5], "RPBE": [0.41, 0.41, 11.2, 11.8, 12.2], "log10_prefactor": 15.4}]}, "the_precursor_alone": {"about": "One dose and purge of the precursor on the clean face at 400 °C, in rev-vdW-DF2's simulation.", "gases_given_off_less_taken_up_per_nm2": {"MoCl4(g)": -2.5}, "left_on_each_nm2": {"MoCl3*": 3.1, "Mo*": 0.97, "Cl*": 0.58}, "one_of_its_routes": "1/3 Mo(s) + MoCl4(g) → 4/3 MoCl3*", "steps": [{"step": "MoCl4(g) → MoCl4*", "values": "as above"}, {"step": "MoCl4* → MoCl2* + 2 Cl*, with no saddle by assumption", "values": "as above"}, {"step": "MoCl2* + Cl* → MoCl3*", "times": "4/3", "values": "as above"}, {"step": "Mo(s) → Mo*", "times": "1/3", "values": "as above"}, {"step": "Mo* + Cl* → MoCl*", "times": "1/3", "values": "as above"}, {"step": "MoCl* + Cl* → MoCl2*", "times": "1/3", "values": "as above"}]}, "by_thermodynamics": {"about": "Each reactant's most favourable overall reaction by itself or with the film, whatever its rate, among the calculated solids and this network's gases, by rev-vdW-DF2's free energy at 300 °C.", "MoCl4": {"reaction": "Mo(s) + MoCl4(g) → 2 MoCl2(s)", "electronic energy, and free energy at 200, 300 and 400 °C with each gas at 1 bar, in eV": {"rev-vdW-DF2": [-2.56, -1.34, -1.11, -0.87], "r²SCAN+rVV10": [-2.52, -1.3, -1.07, -0.83], "optB88-vdW": [-2.7, -1.48, -1.25, -1.01], "RPBE": [-1.09, 0.12, 0.36, 0.59]}, "agreement": "The functionals disagree on the sign at 300 °C, where they differ by up to 1.61 eV, or 170% of its mean size."}, "H2O": {"reaction": "1/2 Mo(s) + H2O(g) → 1/2 MoO2(s) + H2(g)", "electronic energy, and free energy at 200, 300 and 400 °C with each gas at 1 bar, in eV": {"rev-vdW-DF2": [-0.71, -0.67, -0.63, -0.59], "r²SCAN+rVV10": [-0.76, -0.72, -0.67, -0.63], "optB88-vdW": [-0.9, -0.86, -0.81, -0.77], "RPBE": [-0.23, -0.19, -0.15, -0.11]}, "agreement": "The functionals agree on the sign at 300 °C, where they differ by up to 0.66 eV, or 117% of its mean size."}}, "decomposition_in_the_gas": {"method": "Single points in Gaussian bases in our DFT code, on PBE0-D3(BJ) structures, for the single steps that a search with the learned potential OrbMol-v2 found likeliest. Saddles have transition-state theory's rates, and bonds that break without one a ceiling, from rejoining at every collision. The rates are for 10 Pa of the vapour in 100 Pa of N2, and are forward ones alone, so less is lost where the products rejoin. Surfaces, chains and routes of several steps aren't counted, and can be far faster. Against 5 measured rates of silanes' and aluminium alkyls' eliminations at high pressure, the rates were off by a mean factor of 18.1 in ωB97M-V, 19.8 in PBE0-D3(BJ) and 86.0 in r²SCAN-D4. As free-energy barriers, in ωB97M-V, 8 differences between them of over 0.2 eV (0.68 on average) were 29% off, and 100% had the right sign. So ωB97M-V missed our pass mark (tenfold, with differences under 50% off and 85% right in sign). No transition metal's rate was checked, nor the slowing at low pressure. These rates aren't in the simulation.", "MoCl4": {"fastest_at_400_°C": "MoCl4 → MoCl3 + Cl", "log10 of a ceiling on the calculated channels' forward rate per second at 200, 300 and 400 °C": {"ωB97M-V": [-19.1, -13.3, -9.4], "PBE0-D3(BJ)": [-20.2, -14.2, -10.2], "r²SCAN-D4": [-22.6, -16.1, -11.7], "ωB97M(2)": [-20.0, -14.1, -10.0], "CCSD(T)": [-18.8, -13.1, -9.2]}}, "H2O": {"fastest_at_400_°C": "H2O → OH + H", "log10 of a ceiling on the calculated channels' forward rate per second at 200, 300 and 400 °C": {"ωB97M-V": [-45.4, -36.0, -29.4], "PBE0-D3(BJ)": [-44.1, -35.0, -28.5], "r²SCAN-D4": [-44.1, -34.9, -28.5], "ωB97M(2)": [-45.7, -36.3, -29.6], "CCSD(T)": [-45.7, -36.3, -29.6]}}}}, "simulated_growth": {"about": "Simulated every 25 °C. Growth is the metal's atoms a nm² in the last cycle, and counts from 0.15. It's unlimited, as in chemical vapour deposition, if it's over 30 or if a dose of the precursor by itself still deposits over a quarter as much after 200 to 1,900 s of it, on the shared steps, which lack any traps or routes that this cycle's add. That deposit may then still be changing, by tenfold or more. What one reactant deposits otherwise is named at about that share, and etching is a net loss of the metal. Such rates assume an endless supply of gas. Self-limited growth needn't be saturated, since the cycle may clear the residues that stop a reactant by itself. A window is where growth is self-limited, the metal's share of the deposit is within 9 at.% of the film's, the precursor doesn't go on depositing with its residues, and no foreign solid is named. One is named only if it's favoured at the end of every dose (in unlimited growth, of the precursor's), among the elements and the incomplete set of compounds, nearly all binary, that were calculated. The face also has to hold over one atom a nm² of each of its foreign elements, even if only in whole ligands, so a solid may be favoured within a window too. Of several, the one that gains most for each of its atoms is named, though another may be more stable. Where the cycles swing, and no solid passes that test in all of them, one that passes it in over half of them is named. All four functionals put every checked deposition from a halide, a carbonyl or RuO4 too far uphill, by about half of its enthalpy's mean size, so a lack of growth, or etching, may be false even where they agree.", "doubt": "MoO2 leaves as fast as its vapour pressure in the model allows at 600 to 650 °C in RPBE. That rate is an upper bound, and the pressure can be several powers of ten off, so any etching, onset or end of growth there is unsure. Up to 400 °C the film is etched as MoO2Cl2 in only some functionals (325 to 350 °C in RPBE), so that may be their error. Near or below the simulated amounts of O*, DFT's layers rebuild the face or react, so their saturation is unsure, and a real face may go on reacting.", "rev-vdW-DF2": {"outcomes": {"50 to 150 °C": "no growth of Mo, with solid MoCl2 favoured", "175 °C": "no growth of Mo", "200 to 650 °C": "no growth of Mo, with solid MoO2 favoured"}, "°C": [100, 150, 200, 250, 300, 350, 400], "Mo in a cycle": [0, 0, 0, 0, 0, 0, 0], "Mo from the precursor alone": [0, 0, 0, -0.037, 0, 0, 0], "at_400_°C_where_the_cycles_give_no_growth": {"left_on_each_nm2": {"O*": 24, "Mo*": 0.97}}}, "r²SCAN+rVV10": {"outcomes": {"50 to 125 °C": "no growth of Mo, with solid MoCl2 favoured", "150 °C": "no growth of Mo, with solid MoO2 favoured", "175 °C": "no growth of Mo", "200 to 650 °C": "no growth of Mo, with solid MoO2 favoured"}, "°C": [100, 150, 200, 250, 300, 350, 400], "Mo in a cycle": [0, 0, 0, 0, 0, 0, 0], "Mo from the precursor alone": [0, 0, 0, -0.0061, -0.23, -0.005, -0.021], "at_400_°C_where_the_cycles_give_no_growth": {"left_on_each_nm2": {"O*": 24, "Mo*": 0.56}}}, "optB88-vdW": {"outcomes": {"50 to 150 °C": "no growth of Mo, with solid MoCl2 favoured", "175 °C": "no growth of Mo", "200 to 650 °C": "no growth of Mo, with solid MoO2 favoured"}, "°C": [100, 150, 200, 250, 300, 350, 400], "Mo in a cycle": [0, 0, 0, 0, 0, 0, 0], "Mo from the precursor alone": [0, 0, 0, -0.079, -0.026, 0, -0.013], "at_400_°C_where_the_cycles_give_no_growth": {"left_on_each_nm2": {"O*": 24, "Mo*": 1.2}}}, "RPBE": {"outcomes": {"50 to 75 °C": "no growth of Mo, with solid MoCl2 favoured", "100 to 300 °C": "no growth of Mo", "325 to 350 °C": "etching", "375 to 600 °C": "no growth of Mo, with solid Mo4O11 favoured", "625 to 650 °C": "etching, with solid Mo4O11 favoured"}, "°C": [100, 150, 200, 250, 300, 350, 400], "Mo in a cycle": [0, 0, 0, 0, -0.056, -2.4, 0], "Mo from the precursor alone": [0, -0.092, 0, 0, -0.077, -0.53, -2.3], "at_400_°C_where_the_cycles_give_no_growth": {"left_on_each_nm2": {"O*": 23, "Mo*": 1.9}}}, "rev-vdW-DF2, if every adsorbate crowds every other": {"50 to 225 °C": "no growth of Mo, with solid MoCl2 favoured", "250 to 275 °C": "no growth of Mo", "300 to 325 °C": "etching", "350 to 375 °C": "etching, with solid MoO2 favoured", "400 to 650 °C": "etching"}, "rev-vdW-DF2, if a metal atom can join or leave the film with one halogen, as at a kink": {"50 to 150 °C": "no growth of Mo, with solid MoCl2 favoured", "175 to 200 °C": "etching", "225 to 650 °C": "no growth of Mo, with solid MoO2 favoured"}}, "one_simulated_cycle": {"about": "Cycle 100 of rev-vdW-DF2's simulation at 400 °C, on each nm². Only the largest amounts are given.", "doses": [{"dose": "MoCl4", "gases_given_off_less_taken_up": {}, "left_after_its_purge": {"O*": 24, "Mo*": 0.97}}, {"dose": "H2O", "gases_given_off_less_taken_up": {}, "left_after_its_purge": {"O*": 24, "Mo*": 0.97}}]}, "simulated_window_up_to_400_°C": {"rev-vdW-DF2": "none", "r²SCAN+rVV10": "none", "optB88-vdW": "none", "RPBE": "none", "agreement": "No functional has one.", "rev-vdW-DF2, if every adsorbate crowds every other": "none", "rev-vdW-DF2, if a metal atom can join or leave the film with one halogen, as at a kink": "none"}}